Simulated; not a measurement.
{"formula": "Sr2HfS4", "space_group": "P2_1/m", "property": "refractive index and optical absorption", "method": {"name": "r²SCAN+rVV10 by independent particles, moved to HSE06's gap, without excitons, local fields, phonons or spin–orbit coupling", "program": "dft", "known_error": "In our tests on 54 crystals with direct gaps over 1.2 eV, it missed the refractive index measured below the gap by 3% on average, while Abbe numbers were about a quarter too high, and absorption near the edge was often only half the measured."}, "notes": ["The onsets share the error of HSE06's gap. In our tests on 150 semiconductors to which it gave 1 to 4 eV, HSE06 missed the measured gap by 0.3 eV on average, and was up to about 1 eV too narrow in ionic ones.", "Coordinates of k are in the reciprocal axes of the conventional cell.", "The remaining notes are on the crystal's structure and ground state.", "The gap in r²SCAN+rVV10 is typically 20 to 30% too narrow, by our tests."], "caution": "The crystal's structure or ground state is in some doubt; see the notes after the results.", "structure": {"cell": {"a": 6.989, "b": 6.869, "c": 8.274, "beta": 108.07}, "sites": [["Sr", "2e", 0.2079, 0.25, 0.0518], ["Sr", "2e", 0.2556, 0.25, 0.5614], ["Hf", "2e", 0.7543, 0.25, 0.1937], ["S", "2e", 0.5559, 0.25, 0.3778], ["S", "2e", 0.5635, 0.25, 0.9038], ["S", "4f", 0.0064, 0.0065, 0.7436]], "relaxed_in": "r²SCAN+rVV10", "starting_structure": "a calculated one from the Alexandria database"}, "values": {"refractive_index_at_long_wavelengths": 2.2, "electronic_permittivity": 4.85, "refractive_index_at_589_nm": 2.3, "refractive_index_at_589_nm_by_polarisation": {"along b": 2.28, "at 6° from c": 2.29, "nearly perpendicular to the bc plane": 2.34}, "birefringence_at_long_wavelengths": 0.058, "birefringence_at_589_nm": 0.062, "abbe_number": 16, "onset_of_direct_absorption_at_1_per_μm_eV": 3.77, "onset_above_band_gap_eV": 0.4, "onset_of_direct_absorption_at_10_per_μm_eV": 4.19, "direct_absorption_at_589_nm_per_μm": 0, "efficiency_of_an_ideal_solar_cell_0.5_μm_thick_by_direct_absorption_percent": 0.4}, "ground_state": {"method": "r²SCAN+rVV10", "program": "dft", "energy_above_hull_meV_per_atom": 142, "magnetic_order": "none"}, "notes_on_the_results": {"notes": ["Every transition is moved up by 0.57 eV, which makes the least direct gap 3.37 eV, as in HSE06. That is also its band gap.", "The transition across r²SCAN+rVV10's least direct gap, at the zone-boundary point k = (0.5, 0, 0), is forbidden or nearly so: its Kane energy 2|p|²/m is under 0.01 eV. The first transition at that point whose mean Kane energy is 1 eV or more lies 0.88 eV higher.", "Direct absorption that is under 1 per μm, but can still matter in a thick piece, begins at the least direct gap of 3.37 eV.", "Some polarisation reaches 1 per μm at 3.69 eV, and at 4.12 eV all of them do, a spread of 0.44 eV. The first polarisation lies along b and the last nearly perpendicular to the bc plane, 90° apart.", "Up to 10 eV, the mean ε₂, smoothed by 0.1 eV, has peaks of 7.4 at 4.8 eV and 6.0 at 7.1 eV.", "The remaining notes are on the crystal's structure and ground state.", "Another structure of this formula, one from Alexandria in space group Pbam, lies 112 meV per atom below the crystal."]}, "run_times": {"this_property": ["HSE06 single point with band energies (14 atoms, 24 k-points, bands at 2 k-points): 22 s on 16 vCPUs (AMD EPYC).", "r²SCAN+rVV10 single point with independent-particle optics (14 atoms, 48 k-points, 168 bands, k·p interpolation between the k-points): 83 s on 4 vCPUs (AMD EPYC).", "r²SCAN+rVV10 single point with independent-particle optics (14 atoms, 48 k-points, 1 k-point for the optics, 60 empty bands): 40 s on 4 vCPUs (AMD EPYC).", "Together these used 14 vCPU-minutes."]}}